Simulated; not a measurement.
{"formula": "FrAlCl4", "space_group": "Pnma", "property": "electric field gradients and quadrupole couplings", "method": {"name": "r²SCAN+rVV10", "program": "dft", "known_error": "In our tests on 74 crystals, 83 quadrupole couplings of various elements lay typically 10% from the measured ones, and within 25% four times in five, though small ones can be far off."}, "notes": ["The gradients are for atoms at rest. Vzz is the tensor's principal value of largest size. A coupling is the size of eQVzz/h, for the isotope's tabulated quadrupole moment Q (Stone, IAEA, INDC(NDS)-0833, 2021). A site's number counts its element's sites in the structure's order.", "We haven't compared a gradient at Fr with measurement, so the known error doesn't cover it.", "The values leave out spin–orbit coupling.", "The remaining notes are on the crystal's structure and ground state.", "Nearly all the compounds of Fr from which the hull is built are copies of like elements' compounds, so a missing competing phase is likelier than usual.", "The gap of a halide in r²SCAN+rVV10 is typically 25 to 35% too narrow, by our tests."], "values": {"sites": {"Fr": {"Vzz_1e21_V_per_m2": -8.87, "asymmetry": 0.17}, "Al": {"Vzz_1e21_V_per_m2": -0.36, "asymmetry": 0.46, "isotope": "27Al", "quadrupole_coupling_size_MHz": 1.28, "highest_NQR_line_MHz": 0.37}, "Cl1": {"Vzz_1e21_V_per_m2": 10.9, "asymmetry": 0.01, "Vzz_axis": "towards a neighbouring Al", "isotope": "35Cl", "quadrupole_coupling_size_MHz": 21.5, "highest_NQR_line_MHz": 10.7}, "Cl2": {"Vzz_1e21_V_per_m2": 11.8, "asymmetry": 0.0, "Vzz_axis": "towards a neighbouring Al", "isotope": "35Cl", "quadrupole_coupling_size_MHz": 23.4, "highest_NQR_line_MHz": 11.7}, "Cl3": {"Vzz_1e21_V_per_m2": 10.7, "asymmetry": 0.05, "Vzz_axis": "towards a neighbouring Al", "isotope": "35Cl", "quadrupole_coupling_size_MHz": 21.1, "highest_NQR_line_MHz": 10.5}}}, "structure": {"cell": {"a": 11.79, "b": 7.024, "c": 9.272}, "sites": [["Fr", "4c", 0.179, 0.25, 0.1718], ["Al", "4c", 0.0754, 0.25, 0.6946], ["Cl", "4c", 0.2233, 0.25, 0.5598], ["Cl", "4c", 0.4209, 0.25, 0.9263], ["Cl", "8d", 0.0838, 0.0045, 0.8322]], "relaxed_in": "r²SCAN+rVV10", "starting_structure": "a guess, made by putting other elements into another crystal's structure, with its cell estimated from like compounds, by learned potentials and a fit to DFT's volumes"}, "ground_state": {"method": "r²SCAN+rVV10", "program": "dft", "energy_above_hull_meV_per_atom": 0, "magnetic_order": "none"}, "notes_on_the_results": {"notes": ["By Löwdin's projections, Cl1's p orbital along the axis of Vzz holds 1.71 electrons, and the two across it 1.91 each on average; Cl2's p orbital along the axis of Vzz holds 1.71 electrons, and the two across it 1.91 each on average; Cl3's p orbital along the axis of Vzz holds 1.71 electrons, and the two across it 1.91 each on average. These counts move charge from anions to cations, so they compare only between sites with like neighbours, and to about 0.03 electron. In our tests such counts followed large changes of a gradient, but not always those of about 10%."]}, "run_times": {"this_property": ["r²SCAN+rVV10 single point with electric field gradients (24 atoms, 48 k-points): 12 s on 16 vCPUs (AMD EPYC).", "r²SCAN+rVV10 single point (24 atoms, 48 k-points): 48 s on 16 vCPUs (Intel Xeon).", "Together these used 16 vCPU-minutes."]}}